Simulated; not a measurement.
{"formula": "LiVSi2O6", "space_group": "C2/c", "property": "magnetic ground state among collinear orders", "method": {"name": "r²SCAN+U (U = 1 eV on V)", "program": "dft", "known_error": "On oxides and halides with a U in our tests, it told rightly whether a magnet has a net moment or is an antiferromagnet in 158 of 184, missed measured ordered moments by 0.3 μB on average, and gave an order to 10 of 11 that really have none. Its competing phases and elements may have used one too. Put on one zero, their energies agreed within 0.13 meV per atom in nine of ten, but about one magnetic run in fifty ended in another state."}, "notes": ["The moments are spins alone, and a site's is that within a sphere whose radius is about 0.4 of its atom's shortest bond.", "In our tests on oxides, the gap in r²SCAN with a U missed measured ones by 0.5 eV on average, and was about as often too wide as too narrow."], "caution": "Some of these results are doubtful; see the notes after them.", "values": {"magnetic_order": "antiferromagnetic", "kind_of_order_is_decided_in_this_method": true, "net_moment_μB_per_formula_unit": 0.0, "site_moments_μB": {"V": [1.5, -1.5]}, "list_of_orders": [{"order": "the ground state's order (spins opposed in all of the V–V pairs at 3.13 Å, none at 5.33 Å and all at 5.36 Å)", "energy_meV_per_magnetic_atom": -12.1}, {"order": "spins opposed in all of the V–V pairs at 3.13 Å, none at 5.33 Å and half at 5.36 Å", "energy_meV_per_magnetic_atom": -11.8}, {"order": "spins opposed in all of the V–V pairs at 3.13 Å, none at 5.33 Å and none at 5.36 Å", "energy_meV_per_magnetic_atom": -11.4}, {"order": "spins opposed in half of the V–V pairs at 3.13 Å, all at 5.33 Å and half at 5.36 Å", "energy_meV_per_magnetic_atom": -6.2}, {"order": "parallel spins", "energy_meV_per_magnetic_atom": 0}]}, "structure": {"cell": {"a": 9.647, "b": 8.597, "c": 5.32, "beta": 109.63}, "sites": [["Li", "4e", 0, 0.2402, 0.25], ["V", "4e", 0, 0.5933, 0.25], ["Si", "8f", 0.2025, 0.0909, 0.7289], ["O", "8f", 0.1176, 0.4122, 0.1581], ["O", "8f", 0.1288, 0.2597, 0.6675], ["O", "8f", 0.1444, 0.0007, 0.4425]], "relaxed_in": "r²SCAN+U (U = 1 eV on V)", "starting_structure": "a measured one from the Crystallography Open Database"}, "measured": ["The measured magnetic order is antiferromagnetic, down to 5 K, by nuclear magnetic resonance, on a powder (Pedrini et al., arXiv:cond-mat/0606150, 2006).", "A real order can be non-collinear, or repeat over a longer distance than any of the few arrangements that are calculated."], "ground_state": {"method": "r²SCAN+U", "program": "dft", "energy_above_hull_meV_per_atom": 0}, "notes_on_the_results": {"notes": ["By their coarse meshes of k-points, the list's energies can be several meV off.", "Spins are opposed in all of the V–V pairs at 3.11 Å. The spins form alternating (001) layers, 2.5 Å apart.", "This is the lowest state found from 11 collinear starts. The list's distances and energies, per V, are from rougher runs with fewer k-points, on the structure relaxed from parallel spins. With the two compared states relaxed and with the full k-points, this state lies 15.5 meV per V below parallel spins. The list leaves out further states, from −5.8 up.", "The electrons with a U may settle in several states, and this is the lowest that a search found in this cell."]}}